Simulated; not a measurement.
{"reaction": "SiH3(GeH3) → SiH3 + GeH3", "what": "Loss of GeH3 from (germyl)silane as a radical, in the gas", "ligands": {"GeH3": "germyl"}, "about": "Each species is calculated as one uncharged molecule in vacuum, in its lowest form found, whatever its form in a real solid, liquid or vapour. Molecules are chosen to fill series, and some have never been made.", "series": ["Loss of X from SiH3X as a radical, in the gas", "Loss of GeH3 from Si(GeH3)Z3 as a radical, in the gas"], "method": {"program": "The DFT code, in Gaussian basis sets, with all electrons and scalar relativity (X2C).", "structures": "Shapes, conformers and spins were searched with the learned potential OrbMol-v2. The lowest few of each spin were then relaxed in PBE0-D3(BJ), which also gave the harmonic vibrations. That used x2c-TZVPPall on C and H, and the energies' basis on other atoms.", "energies": "Single points on those structures, each with a search for lower electronic states, in x2c-TZVPPall (quadruple zeta from K on) with added diffuse functions, and with no counterpoise correction. Open shells are unrestricted, and so is a singlet where that lowers it. Each species has the spin that is lowest in ωB97M-V, which is the main method. ωB97M(2) is a double hybrid.", "CCSD(T)": "On restricted Hartree–Fock orbitals, in x2c-TZVPPall, plus MP2's change on going to x2c-QZVPPall with added diffuse functions. Hf to Hg instead have cc-pwCVTZ-PP and cc-pwCVQZ-PP, with core potentials. The valence is correlated, with any shells just under it, and the rest is frozen. It isn't extrapolated to a complete basis.", "thermal_terms": "An ideal gas at 1 bar, of rigid rotors with PBE0-D3(BJ)'s unscaled harmonic vibrations. The entropy of modes under about 100 cm⁻¹ is damped by Grimme's formula. Only one conformer counts, so entropies and free energies of floppy molecules are rough. All the methods share these terms, and the spin–orbit shift.", "charges_and_bond_orders": "Intrinsic charges and spin populations come from the DFT code's own form of intrinsic atomic orbitals, and bond orders are Wiberg–Mayer indices in similar orbitals.", "spin_orbit_coupling": "Only degenerate radicals' first-order lowering is counted, from their PBE0 orbitals, or for a free atom from the DFT code's built-in PBE atom."}, "check_against_measurements": "On 36 measured main-group bond enthalpies (nearly all to H, halogens or alkyls, and none of them to Ga or In), ωB97M-V is off by a mean of 10 kJ/mol (3.1%), and passes the marks that were set beforehand. Its changes between like molecules are 18% off, and 40 of the 40 clear ones have the right sign. The other methods' mean errors are PBE0-D3(BJ) 4.7% on 39, r²SCAN-D4 5.4% on 39, ωB97M(2) 3.3%, CCSD(T) 3.3% on 38. Cases that the two ωB97M functionals were probably fitted to don't count for those.", "check_of_the_search": "Of 139 random reactions that were searched again, with 2.5 times the effort and other random starts, 0 of 263 species and 2 of 32 saddles came out over 4 kJ/mol lower. The largest fall in a barrier was 41 kJ/mol (13%). The reaction enthalpies moved by a mean of 0.1 kJ/mol (0.04%). That leaves out 1 whose repeat hadn't ended.", "products_less_reactants": {"enthalpy_at_298_K_kJ_per_mol": {"ωB97M-V": 303.9, "PBE0-D3(BJ)": 298.4, "r²SCAN-D4": 287.0, "ωB97M(2)": 308.2, "CCSD(T)": 305.6}, "agreement": "The 5 values agree on its sign. They span 21 kJ/mol, or 7% of ωB97M-V's.", "its_parts_kJ_per_mol": {"ωB97M-V electronic energy": 315.6, "spin–orbit shift": 0.0, "PBE0-D3(BJ) zero-point energy": -16.5, "heating to 298 K": 4.7}, "PBE0-D3(BJ)_entropy_at_298_K_J_per_mol_K": 155, "ωB97M-V_Gibbs_energy_at_1_bar_kJ_per_mol": {"298 K": 258, "500 K": 226, "700 K": 196}, "D3(BJ)_dispersion's_part_of_PBE0's_value_kJ_per_mol": 5.7}, "the_broken_bond_in_PBE0-D3(BJ)": {"ligand": "GeH3", "distances_Å": {"Si–Ge": 2.37}, "bond_order": 1.0, "relaxed_force_constant_N_per_m": 163, "ligand's_intrinsic_charge_e": -0.02, "ligand's_Bader_charge_e": -0.17, "electronic_energy_to_part_the_unrelaxed_fragments_kJ_per_mol": 312, "their_relaxation_afterwards_kJ_per_mol": {"the rest": -1, "the ligand": -2}}, "ceilings_on_the_rate": {"method": "A rough ceiling, as no path was searched: the equilibrium constant, times the rate at which the two products would rejoin if every collision of hard spheres 5 Å across did so, and at most kT/h. A barrier to rejoining, a change of spin or the need to line up makes the real rate lower, perhaps by powers of ten. It's the forward rate alone, in the high-pressure limit, so a small molecule at a reactor's pressure can be far slower, and a surface far faster. The rates aren't checked against measurements, and an error of 10 kJ/mol changes one 8-fold at 300 °C. The methods share their entropies, whose error can be tenfold too, and isn't in the spread.", "200 °C": {"log10_of_the_rate_per_s": {"ωB97M-V": -15.5, "PBE0-D3(BJ)": -14.9, "r²SCAN-D4": -13.7, "ωB97M(2)": -16.0, "CCSD(T)": -15.7}, "spread_across_methods_in_powers_of_ten": 2.3, "in_ωB97M-V": {"set_by": "the products' parting", "ΔH_kJ_per_mol": 303, "log10_of_the_prefactor_of_exp(−ΔH/RT)_per_s": 17.9}}, "300 °C": {"log10_of_the_rate_per_s": {"ωB97M-V": -9.7, "PBE0-D3(BJ)": -9.2, "r²SCAN-D4": -8.2, "ωB97M(2)": -10.1, "CCSD(T)": -9.9}, "spread_across_methods_in_powers_of_ten": 1.9, "in_ωB97M-V": {"set_by": "the products' parting", "ΔH_kJ_per_mol": 302, "log10_of_the_prefactor_of_exp(−ΔH/RT)_per_s": 17.8}}, "400 °C": {"log10_of_the_rate_per_s": {"ωB97M-V": -5.7, "PBE0-D3(BJ)": -5.3, "r²SCAN-D4": -4.4, "ωB97M(2)": -6.0, "CCSD(T)": -5.8}, "spread_across_methods_in_powers_of_ten": 1.6, "in_ωB97M-V": {"set_by": "the products' parting", "ΔH_kJ_per_mol": 301, "log10_of_the_prefactor_of_exp(−ΔH/RT)_per_s": 17.7}}}, "species": [{"species": "SiH3(GeH3)", "name": "(germyl)silane", "formula": "H6GeSi", "spin": "singlet", "starts_relaxed": {"by the learned potential": 16, "by DFT, until clearly higher": 3}, "in_PBE0-D3(BJ)": {"bonds_to_the_centre": [{"ligand": "H", "count": 3, "distances_Å": {"Si–H": 1.486}, "bond_order": 0.97, "relaxed_force_constant_N_per_m": 282, "ligand's_intrinsic_charge_e": -0.1}, {"ligand": "GeH3", "count": 1, "distances_Å": {"Si–Ge": 2.37}, "bond_order": 1.0, "relaxed_force_constant_N_per_m": 163, "ligand's_intrinsic_charge_e": -0.02}], "angles_degrees": {"Ge–Si–H": [110], "H–Si–H": [109]}, "centre's_charge_e": {"intrinsic": 0.33, "Bader": 2.16}, "dipole_moment_D": 0.09, "highest_filled_level_eV": -8.28, "orbital_gap_eV": 7.96, "zero_point_energy_kJ_per_mol": 124.5, "entropy_at_298_K_J_per_mol_K": 292, "strongest_harmonic_infrared_bands_[cm⁻¹,km/mol]": [[784, 364], [887, 139], [940, 90], [2146, 204], [2224, 202]], "atoms_Å": "Si 0.000 0.000 0.000; H -0.635 -0.917 -0.982; H -1.057 0.831 0.633; H 0.666 -0.811 1.052; Ge 1.585 1.388 -1.086; H 0.910 2.227 -2.171; H 2.244 2.338 -0.086; H 2.680 0.546 -1.741"}}, {"species": "SiH3", "name": "silyl radical", "formula": "H3Si", "spin": "doublet", "⟨S²⟩_in_ωB97M-V": 0.751, "starts_relaxed": {"by the learned potential": 16, "by DFT, until clearly higher": 3}, "in_PBE0-D3(BJ)": {"bonds_to_the_centre": [{"ligand": "H", "count": 3, "distances_Å": {"Si–H": 1.485}, "bond_order": 0.98, "relaxed_force_constant_N_per_m": 282, "ligand's_intrinsic_charge_e": -0.1}], "angles_degrees": {"H–Si–H": [111]}, "centre's_charge_e": {"intrinsic": 0.3, "Bader": 2.0}, "centre's_intrinsic_spin_population": 1.01, "dipole_moment_D": 0.01, "highest_filled_level_eV": -6.4, "orbital_gap_eV": 3.84, "zero_point_energy_kJ_per_mol": 55.4, "entropy_at_298_K_J_per_mol_K": 217, "strongest_harmonic_infrared_bands_[cm⁻¹,km/mol]": [[746, 54], [925, 114], [2195, 7], [2235, 209]], "atoms_Å": "Si 0.000 0.000 0.000; H 1.078 -0.775 -0.666; H 0.330 1.447 0.047; H -0.283 -0.531 1.358"}}, {"species": "GeH3", "name": "germyl radical", "formula": "H3Ge", "smiles": "[GeH3]", "spin": "doublet", "⟨S²⟩_in_ωB97M-V": 0.751}], "run_times": ["search over shapes, conformers and spins, with the learned potential OrbMol-v2, 3 runs (4 to 8 atoms): 11 to 23 s each on 4 vCPUs (AMD EPYC).", "PBE0-D3(BJ) relaxations and vibrations, in the DFT code, 3 runs (4 to 8 atoms): 10 to 148 s each on 4 vCPUs (AMD EPYC).", "single points in four functionals, with PBE0's charges and bond orders, in the DFT code, 3 runs (4 to 8 atoms): 11 to 44 s each on 4 vCPUs (AMD EPYC).", "CCSD(T) in a triple-zeta basis, and MP2 in a quadruple-zeta one, in the DFT code (8 atoms): 14 s on 8 vCPUs (AMD EPYC).", "CCSD(T) in a triple-zeta basis, and MP2 in a quadruple-zeta one, in the DFT code, 2 runs (4 atoms): 4 to 16 s each on 4 vCPUs (AMD EPYC).", "PBE0-D3(BJ) single points of the two unrelaxed fragments, in the DFT code (4 atoms): 10 s on 4 vCPUs (AMD EPYC)."]}